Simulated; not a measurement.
{"formula": "NaSbO3", "space_group": "Fd-3m", "property": "Bader charges", "method": {"name": "r²SCAN, with Bader's analysis of the density", "program": "our DFT code", "known_error": "In our tests on over 100 crystals, our DFT code's and VASP's mean charges of an element differed by 0.01 e in the median, and by about 0.3 e at most, in perchlorates, where our DFT code's match a calculation with all the electrons."}, "notes": ["A Bader charge is not an oxidation state: in a salt it's usually smaller, and in an alloy it also counts how the atoms share the space.", "Our own script averages the atoms' charges, and gives any maximum of the density on a bond between two like atoms of a non-metal or metalloid to those atoms.", "The values leave out spin–orbit coupling.", "The remaining notes are on the crystal's structure and ground state.", "A real form can lie above another if it is made at high pressure or temperature. DFT can also misrank two forms, as r²SCAN puts rutile above anatase, and hcp Co above bcc.", "The gap in r²SCAN is typically 20 to 30% too narrow, by our tests."], "caution": "The crystal's structure or ground state is in some doubt; see the notes after the results.", "structure": {"origin_choice": 2, "cell": {"a": 10.261}, "sites": [["Na", "16c", 0, 0, 0], ["Sb", "16d", 0.5, 0.5, 0.5], ["O", "48f", 0.4236, 0.125, 0.125]], "relaxed_in": "r²SCAN", "starting_structure": "a calculated one from the Materials Project"}, "values": {"mean_charges_e": {"Na": 0.9, "Sb": 3.12, "O": -1.34}, "mean_basin_volumes_Å3": {"Na": 9.9, "Sb": 8.8, "O": 15.5}}, "ground_state": {"method": "r²SCAN", "program": "our DFT code", "energy_above_hull_meV_per_atom": 40, "magnetic_order": "none"}, "notes_on_the_results": {"notes": ["The basins leave out 4% of the cell, where the density is under 0.001 electrons per bohr³.", "The remaining notes are on the crystal's structure and ground state.", "The crystal lies 40 meV per atom above another structure of this formula, a measured one (COD 9005220) in space group R-3."]}, "run_times": {"this_property": ["Our DFT code, r²SCAN single point with Bader charges (20 atoms, 5×5×5 k-mesh): 17 s on 4 vCPUs (AMD EPYC)."]}}